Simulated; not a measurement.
{"formula": "Na3ScF6", "space_group": "P2_1/c", "property": "point defect", "of": {"defect": "Sc vacancy"}, "method": {"name": "r²SCAN supercell at one k-point, searched from several starting structures in PBEsol, corrected for its size, and set against HSE06's band edges", "program": "VASP 6.6.1, with our DFT code for the band edges and the permittivity, and pydefect 0.10.1 for the correction"}, "notes": ["Charges from +3 to −3 were calculated, in a supercell of 80 atoms whose images lie 11.1 Å apart. There, at one mean-value k-point, away from Γ, VASP relaxed 52 defect structures with PBEsol, and then, with r²SCAN, the best at each charge that the defect held. A relaxation stops, often at its first step in the second functional, once it is predicted to gain under 4 meV more in the first or 8 meV in the second, and that gain is counted. One that runs out of steps may have up to 50 meV left. The size correction (after Kumagai and Oba) uses a static permittivity of 7 to 67 by axis.", "Only the nearest neighbours are listed, so longer bonds may be left out.", "The remaining notes are on the crystal's structure and ground state.", "The gap of a halide in r²SCAN is typically 25 to 35% too narrow, by our tests."], "caution": "Some of these results are doubtful; see the notes after them.", "structure": {"cell": {"a": 5.536, "b": 5.792, "c": 9.666, "beta": 123.73}, "sites": [["Na", "2a", 0, 0, 0], ["Na", "4e", 0.221, 0.0596, 0.7399], ["Sc", "2d", 0.5, 0, 0.5], ["F", "4e", 0.1474, 0.1792, 0.4455], ["F", "4e", 0.2483, 0.7137, 0.4198], ["F", "4e", 0.3966, 0.0682, 0.2681]], "relaxed_in": "r²SCAN", "starting_structure": "a measured one from the Crystallography Open Database"}, "values": {"stable_charges": null, "transition_levels": null, "formation_energy_with_fermi_level_at_valence_band_top_eV": null, "formation_energy_with_fermi_level_in_mid_gap_eV": null}, "ground_state": {"method": "r²SCAN", "program": "our DFT code", "energy_above_hull_meV_per_atom": 0, "magnetic_order": "none"}, "notes_on_the_results": {"notes": ["The band edges are HSE06's, by our DFT code, 9.3 eV apart. Aligned by the mean electrostatic potential, HSE06's valence-band top lies 1.05 eV below r²SCAN's, and its conduction-band bottom 0.29 eV above r²SCAN's, whose gap is 7.99 eV with the supercell's settings. Unless it is said below, a deep level stays put while those edges move, so its depth changes by that edge's shift.", "The defect's levels aren't settled, since at a charge of +3, +2, +1, −1 and −3 a run didn't finish or didn't settle.", "The study goes on without counting those runs of the defect, so none of the numbers below is settled. As the Fermi level rises through the gap, the defect's charge goes from +3 to +2, then −2, then −3. (+3/+2) lies 0.64 eV above the valence-band top and 8.69 eV below the conduction-band bottom. (+2/−2) isn't settled: at a charge of +1, a state that holds its electron may be missing. The charge of +2 may not be stable at all, since the state at a charge of 0 may lie lower. (−2/−3) lies 5.10 eV above the valence-band top and 4.23 eV below the conduction-band bottom: its hole traps itself on a pair of F that were 3.35 Å apart. That comes from the closed shell's own orbital, counted from the band edge, which avoids the self-interaction that spreads such a carrier. This level moves with that edge, so HSE06's shift is no part of its depth.", "At a charge of −3, one Na atom nearby moves 1.0 Å towards the site, and then has 5 F at 2.11 to 2.34 Å, while 5 other Na atoms move 0.7 to 1.0 Å towards the site. At a charge of +2, with one unpaired electron and 93% of the atoms' spin on two F, one F atom nearby moves 2.5 Å, into the empty site, and then has 1 F at 1.53 Å, while 2 other F atoms move 1.9 to 2.3 Å, and 4 atoms have between them formed 2 F–F bonds of 1.52 Å. At a charge of +3, one F atom nearby moves 1.9 Å, and then has 1 F at 1.47 Å, while 3 other F atoms move 1.0 to 1.8 Å, and 6 atoms have between them formed 3 F–F bonds of 1.48 Å. At a charge of −2 the defect has the trapped hole. It is shared by two F, which close from 3.35 to 2.07 Å and hold 55% and 44% of its orbital.", "Formation energy, not settled: −0.75 eV with the Fermi level in mid-gap (1.26 eV at the valence-band top and −14.31 eV at the conduction-band bottom), under the conditions of growth that favour the defect most, with a chemical potential, counted from the element at 0 K, of −14.21 eV for Sc, in equilibrium with F₂ gas at 1000 K and 1 bar and solid NaF from the Materials Project. Under the conditions that favour it least, it costs 14.21 eV more. Where the energy is below zero, the defect would form until it had moved the Fermi level.", "At a charge of −2 the defect can capture an electron from the conduction-band bottom, which frees 4.23 eV. Its luminescence isn't settled, since its levels aren't, so these numbers are only for information. The atoms then move, by 8.9 amu^½ Å in mass-weighted distance, and give 2.70 eV to phonons, so the emission peaks at 1.53 eV. Of that relaxation, 0.50 eV is the correction for the cell's size, mostly for the ions' polarisation beyond it. The motion and its forces are only those within the cell. By the forces that set off that motion, the phonons' mean energy is 45 meV, and so the Huang–Rhys factor is 60. That makes the band 0.82 eV wide at half its height in the cold, and 0.98 eV at 300 K. The two states' parabolas cross 0.22 eV up, which is the classical barrier to capture without light. Any error in HSE06's gap passes into these energies.", "At a charge of +3, +2, +1, −1 and −3 at least one starting structure didn't settle, or rearranged the whole cell, and is left out. At a charge of −1 or above, the vacancy's holes can bond the anions around it in many ways. So further starting structures brought those anions together, or moved one towards the empty site. The most promising new structures, if any, were also relaxed in r²SCAN, and count where it finds them clearly lower. A still lower one isn't ruled out.", "These further numbers aren't settled. States at a charge of +1 and 0 aren't counted, since this method can't put a further, loosely held hole on the same footing as the trapped first one. If they are counted, then by r²SCAN's own states, at +3, +2, +1, 0, −1, −2 and −3, without the trapped one, (+2/+1) lies 1.35 eV above the valence-band top, (+1/0) lies 1.79 eV above the valence-band top and (0/−1) lies 2.46 eV above the valence-band top."], "on_the_method": {"known_error": "This sort of defect wasn't checked systematically, but donors' levels deeper than 0.1 eV were 0.4 eV from measured ones on average, and anion vacancies' 0.6 eV; formation energies were 0.5 eV off for Schottky and Frenkel pairs, nearly all in halides, and a like calculation of neutral oxygen vacancies was 0.8 eV off."}}, "run_times": {"this_property": ["Our DFT code, r²SCAN single point (20 atoms, 36 k-points): 8 s on 4 vCPUs (AMD EPYC).", "Our DFT code, HSE06 single point with band energies (20 atoms, 24 k-points, bands at 8 k-points): 95 s on 16 vCPUs (AMD EPYC).", "Our DFT code, r²SCAN single point with band energies (20 atoms, 72 k-points, bands at 4 k-points): 17 s on 4 vCPUs (AMD EPYC).", "Our DFT code, r²SCAN DFPT Γ-point phonons, permittivity and Born charges with their ground state (20 atoms, 36 k-points, further k-points of its own for the field's response): 33 s on 16 vCPUs (AMD EPYC).", "pydefect, finite-size charge corrections, 52 runs: 2 to 6 s each on 4 vCPUs, summing to 2.5 min.", "Its runs, timed or not, include those on the perfect crystal, and any on an element, but not those behind its hull of competing phases."]}}